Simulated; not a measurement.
{"formula": "CuIrAsO6", "space_group": "P-31c", "property": "dielectric response", "method": {"name": "PBEsol+U (U = 7 eV on Cu and 2.5 eV on Ir) perturbation theory, at 0 K", "program": "dft", "known_error": "In our tests of PBEsol on magnetic insulators, nearly all with a U, the electronic permittivity was typically 17% above the measured one (17 crystals, whose mean errors ran from 5 to 40%), and the static one typically 15% off, mostly too high, and at worst by about 43% (19, many measured at room temperature), but no tested crystal had a moment on a 4d or 5d metal."}, "notes": ["HSE06, or a U, can also open a gap in a crystal that is really a metal, and an insulator's response then doesn't apply to it.", "The remaining notes are on the crystal's structure and ground state.", "r²SCAN binds monovalent Cu in oxides too weakly against divalent Cu and the metal, by about 0.1 eV for each Cu atom in our test against measurement. So it makes Cu₂O unstable against CuO and Cu, though the real one is stable.", "Without a U, r²SCAN can turn an insulating oxide or halide with moments into a metal.", "The magnetic orders were compared without spin–orbit coupling, which is strong on Ir, and can change which is lowest.", "r²SCAN can give a metal moments that are too large, or that the real one lacks, and can choose the wrong order."], "caution": "Some of these results are doubtful; see the notes after them.", "values": {"static_permittivity": null, "electronic_permittivity": null, "ionic_permittivity": null, "refractive_index": null, "principal_refractive_indices": null, "birefringence": null, "reflectance_below_the_gap": null, "electronic_polarisability_Å3_per_formula_unit": null, "static_permittivity_tensor": null, "electronic_permittivity_tensor": null, "born_charges_e": null, "infrared_active_frequencies_cm-1": null, "permittivity_that_each_adds": null, "other_optical_frequencies_cm-1": null, "highest_polar_longitudinal_frequency_cm-1": null}, "structure": {"cell": {"a": 4.966, "c": 8.647}, "sites": [["Cu", "2b", 0, 0, 0], ["Ir", "2c", "1/3", "2/3", 0.25], ["As", "2d", "2/3", "1/3", 0.25], ["O", "12i", 0.0164, 0.3613, 0.6328]], "relaxed_in": "r²SCAN", "starting_structure": "a calculated one from the Alexandria database"}, "ground_state": {"method": "r²SCAN", "program": "dft", "energy_above_hull_meV_per_atom": 84, "magnetic_order": "ferromagnetic"}, "notes_on_the_results": {"notes": ["Those differ slightly, which adds to the error of any difference between the runs, and can by itself fail a check.", "No permittivity is given. In r²SCAN the gap is under 0.3 eV, so the crystal was relaxed again in PBEsol+U, with a U of 7 eV on Cu and 2.5 eV on Ir. These results are for that crystal, and the structure that is given is the one from which it began. The new cell is 2.2% larger, with the space group C2/c. Any axes, sites and symmetries in these results are that group's. In PBEsol+U the crystal has no gap, so it screens a steady field completely.", "The crystal has no gap in r²SCAN, and a separate run found one of 0.41 eV in HSE06. That gap is from a start with the d or f orbitals filled another way, which ends 47 meV per atom below the usual start, with no atom moved. That gap is without spin–orbit coupling, which could narrow or close it. A run from such a start needn't keep the magnetic order.", "The remaining notes are on the crystal's structure and ground state.", "The Cu and Ir ions lie on a symmetry axis and, by a rough count from the net moment, may have their d level partly filled, and no run started from a Jahn–Teller distortion that alternates from ion to ion. So r²SCAN could have missed a gap that needs such a distortion, or an order of the orbitals or charges."]}, "run_times": {"this_property": ["PBEsol+U single point, 4 runs (18 atoms, 75 k-points, spin-polarised): 30 s to 4.5 min each on 4 vCPUs, summing to 10 min.", "PBEsol+U single point, 2 runs (18 atoms, 75 k-points, spin-polarised): 51 to 64 s each on 16 vCPUs (AMD EPYC).", "PBEsol+U search for the lowest filling of the orbitals, 3 runs (18 atoms, 18 k-points, spin-polarised, light settings): 7 s to 6.6 min each on 4 vCPUs, summing to 7.3 min.", "PBEsol+U single point, 11 runs (18 atoms, spin-polarised): from 6 s (32 k-points, light settings) to 1.8 min (75 k-points) on 4 vCPUs, summing to 6.1 min.", "PBEsol+U single point (18 atoms, 500 k-points, spin-polarised): 19 s on 16 vCPUs (AMD EPYC).", "PBEsol+U relaxation, 2 runs (18 atoms, spin-polarised, 8 steps): 23 s (216 k-points) and 29 s (320 k-points) on 16 vCPUs (AMD EPYC).", "PBEsol+U single point with band energies, 5 runs (18 atoms, 500 k-points, spin-polarised): from 14 s (bands at 17 k-points) to 32 s (bands at 358 k-points) on 16 vCPUs (AMD EPYC), summing to 1.8 min.", "Together these used 2.9 vCPU-hours."]}}